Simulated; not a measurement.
{"layers_of": "F", "formula": "F", "series": "Only the coverage changes.", "face": "NiSi(010)", "about": "Part of a network of reactions for the thermal atomic layer deposition of NiSi on itself. The slab was cut from the crystal at rev-vdW-DF2's lattice (a = 5.156, b = 3.364, c = 5.600 Å), and is 6.7 Å thick, with its lowest 40% of atoms held and Ni and Si outermost. In rev-vdW-DF2 its surface energy is 16% above that of the lowest face that was tried, (111), at chemical potentials midway between those of the film's equilibria with its two neighbouring solids. In rev-vdW-DF2's tests of this slab with Cl, CO and an adatom, a finer k-mesh than the energies' moved an energy of adsorption by up to 0.01 eV (0.9%), a wider cell (where the site was the same) by 0.05 eV (3.9%), and more held layers by 0.03 eV (2.3%), where the percentages are of those energies' mean size. Large adsorbates in the wide cell also shift the top atoms sideways, by up to 0.5 Å, which those tests don't cover. ", "method": "Plane-wave PAW DFT in our DFT code. rev-vdW-DF2 made the structures and vibrations, from starts that learned potentials proposed, and r²SCAN+rVV10, optB88-vdW and RPBE are single points on those structures. optB88-vdW is close kin to rev-vdW-DF2, so their agreement shows little. RPBE has no dispersion, so it binds large fragments too weakly, to the slab and to each other. A star marks what is adsorbed. Energies are electronic, with no zero-point energy unless they say so. PET-MAD ran with D3 dispersion. The slab is Ni40Si40, with its lowest 32 atoms held, in a cell of 1.16 nm² by 22.5 Å, with a dipole correction. Its k-mesh is 2×2 shifted for structures and 3×3 shifted for energies, which are extrapolated from a Gaussian smearing of 0.2 eV. Each energy had a search for lower electronic states. rev-vdW-DF2's also tested for a magnet, and the other methods have spin only where it found one. Each layer is the lowest that was found with every copy whole and touching the slab, and with no atom of the slab over about 1.8 Å from its site. It has to repeat with the cell, so an order that doesn't fit is missed. Copies may not come within bonding distance, of about 1.25 single bonds, except by metal, Si or B atoms, or as bare P. Nothing here tests a layer against breaking up, or against a compound of the film.", "known_errors": ["Against 9 binding energies of H, O and small molecules on Ru, Rh and Ir, derived from measurements, the mean absolute error was 0.33 eV (29% of the mean size) in rev-vdW-DF2, 0.49 (43%) in r²SCAN+rVV10, 0.33 (29%) in optB88-vdW and 0.29 (25%) in RPBE. In rev-vdW-DF2, all of them were too strong. RPBE's error is mostly that of NH₃ and two alkanes, which it binds too weakly or not at all. In rev-vdW-DF2, 7 differences between them of over 0.2 eV (0.61 on average) were 25% off, and 100% had the right sign. So rev-vdW-DF2 missed our pass mark (0.2 eV and 25%, with differences under 50% off and 85% right in sign). Trends between faces are barely tested. No measured case had a halogen, a precursor or a large ligand, or was on Mo or a compound.", "Against the 7 densest layers seen in vacuum on Ru and Rh, the mean absolute error was 0.10 of a layer (17% of the mean size) in rev-vdW-DF2, 0.14 (23%) in r²SCAN+rVV10, 0.10 (17%) in optB88-vdW and 0.08 (14%) in RPBE. Ours end where one more molecule binds by under 30 kT, partly at assumed temperatures, and Cl's and Br's were 56% and 31% too dense in rev-vdW-DF2, though slow sticking may limit the measured ones. Against 2 measured falls of binding with coverage on Ru, the mean absolute error was 0.18 eV (41% of the mean size) in rev-vdW-DF2, 0.15 (34%) in r²SCAN+rVV10, 0.18 (40%) in optB88-vdW and 0.07 (16%) in RPBE. So rev-vdW-DF2 met our pass mark (20% in the layers, and 0.2 eV and 50% in the falls). No measured case was of a large ligand, or on Mo or a compound.", "For 42 random fragments and faces, a search twice as long from another seed differed by 0.010 eV a copy on average over 216 counts (4% of their mean change with coverage), and 0.24 at worst, where no atom of the slab had moved by over 0.8 Å. Where one had, it was 0.037 eV a copy on average over 69 counts (11% of their mean change with coverage), and 0.23 at worst.", "In 54 random cases with no spin in the narrower cells, VASP's r²SCAN+rVV10 gave the changes in a copy's mean energy with coverage within 0.011 eV of this program's on average (2.4% of their mean size), and 0.05 eV at worst."], "search": "At each count the learned potential PET-MAD began 64 to 96 relaxations, of ordered and random arrangements and of changes to the lowest. Another learned potential also ranked the lowest, with short anneals. DFT relaxed up to 5 of each count, and a lower one may exist.", "reaction": "½ F2(g) → F*", "how_to_read": "A further copy's energy is the mean for those added since the row before. Structures have z from the clean slab's highest atom. Only the last listed copy vibrates, with everything else still, and it needn't be a typical one.", "clean_face_in_rev-vdW-DF2": {"sides_Å": [[11.2, 0.0], [-5.6, 10.31]], "repeats_of_its_smallest_cell": 4, "work_function_eV": 5.01, "highest_atoms_Å": "Si 0.46 4.22 -1.63; Si 6.07 4.22 -1.63; Si 0.46 9.38 -1.63; Si 6.07 9.37 -1.63; Si 2.33 1.64 -1.63; Si 7.93 1.64 -1.63; Si 2.33 6.80 -1.62; Si -3.27 6.80 -1.63; Ni 4.52 2.54 -1.64; Ni -1.08 2.54 -1.64; Ni 4.52 7.70 -1.64; Ni -1.08 7.70 -1.64; Ni 3.88 5.13 -1.64; Ni -1.72 5.12 -1.64; Ni 3.88 10.28 -1.64; Ni -1.72 10.28 -1.65; Si 5.20 0.91 -0.01; Si -0.39 0.91 -0.01; Si 5.21 6.07 -0.01; Si -0.39 6.07 -0.01; Si 3.19 3.49 0.00; Si 8.79 3.49 0.00; Si 3.19 8.65 0.00; Si -2.41 8.65 0.00; Ni 1.06 2.65 -0.09; Ni 6.66 2.65 -0.09; Ni 1.06 7.81 -0.09; Ni 6.66 7.81 -0.09; Ni 1.74 0.07 -0.09; Ni 7.34 0.07 -0.09; Ni 1.74 5.23 -0.09; Ni 7.34 5.23 -0.09"}, "layers": [{"copies": 1, "per_nm²": 0.9, "each_further_copy_eV": {"rev-vdW-DF2": -4.29, "r²SCAN+rVV10": -4.6, "optB88-vdW": -4.33, "RPBE": -4.01, "range": "0.59 eV, 14% of their mean size (0.31 eV without RPBE)", "signs": "agree"}, "in_rev-vdW-DF2": {"copies_by_their_bonds": {"F to 1 Si": 1}, "bonds_to_the_slab_Å": {"F–Si": "1.63"}, "mean_bader_charge_e": -0.88, "work_function_eV": 5.17, "largest_move_of_a_slab_atom_Å": 0.12, "the_last_copy's_wavenumbers_cm-1": "129 146 603", "structure_Å": "F 4.61 5.89 1.53"}}, {"copies": 4, "per_nm²": 3.5, "each_further_copy_eV": {"rev-vdW-DF2": -4.27, "r²SCAN+rVV10": -4.61, "optB88-vdW": -4.31, "RPBE": -3.98, "range": "0.63 eV, 15% of their mean size (0.34 eV without RPBE)", "signs": "agree"}, "mean_of_all_copies_eV": {"rev-vdW-DF2": -4.28, "r²SCAN+rVV10": -4.61, "optB88-vdW": -4.32, "RPBE": -3.99}, "in_rev-vdW-DF2": {"copies_by_their_bonds": {"F to 1 Si": 4}, "bonds_to_the_slab_Å": {"F–Si": "1.62 to 1.63"}, "to_the_nearest_other_copy_Å": "2.90 to 5.08", "mean_bader_charge_e": -0.87, "work_function_eV": 5.63, "largest_move_of_a_slab_atom_Å": 0.18, "the_last_copy's_wavenumbers_cm-1": "140 146 615", "structure_Å": "F -1.75 8.59 1.52; F 4.61 6.03 1.56; F -1.03 0.79 1.50; F 3.79 3.25 1.51"}}, {"copies": 8, "per_nm²": 6.9, "each_further_copy_eV": {"rev-vdW-DF2": -4.22, "r²SCAN+rVV10": -4.56, "optB88-vdW": -4.27, "RPBE": -3.91, "range": "0.65 eV, 15% of their mean size (0.34 eV without RPBE)", "signs": "agree"}, "mean_of_all_copies_eV": {"rev-vdW-DF2": -4.25, "r²SCAN+rVV10": -4.58, "optB88-vdW": -4.29, "RPBE": -3.95}, "in_rev-vdW-DF2": {"copies_by_their_bonds": {"F to 1 Si": 8}, "bonds_to_the_slab_Å": {"F–Si": "1.61"}, "to_the_nearest_other_copy_Å": "2.71", "mean_bader_charge_e": -0.85, "work_function_eV": 6.32, "largest_move_of_a_slab_atom_Å": 0.18, "the_last_copy's_wavenumbers_cm-1": "138 180 641", "structure_Å": "F -1.82 8.56 1.50; F 4.63 5.98 1.49; F 10.23 0.83 1.49; F 3.78 3.40 1.50; F 3.78 8.56 1.50; F 9.38 3.40 1.50; F 4.63 0.83 1.49; F -0.97 5.98 1.49"}}, {"copies": 9, "per_nm²": 7.8, "each_further_copy_eV": {"rev-vdW-DF2": -2.73, "r²SCAN+rVV10": -2.9, "optB88-vdW": -2.84, "RPBE": -2.37, "range": "0.53 eV, 20% of their mean size (0.17 eV without RPBE)", "signs": "agree"}, "mean_of_all_copies_eV": {"rev-vdW-DF2": -4.08, "r²SCAN+rVV10": -4.4, "optB88-vdW": -4.13, "RPBE": -3.78}, "in_rev-vdW-DF2": {"copies_by_their_bonds": {"F to 1 Si": 9}, "bonds_to_the_slab_Å": {"F–Si": "1.61 to 1.67"}, "to_the_nearest_other_copy_Å": "2.43 to 2.74", "mean_bader_charge_e": -0.84, "work_function_eV": 6.41, "largest_move_of_a_slab_atom_Å": 0.58, "the_last_copy's_wavenumbers_cm-1": "129 243 557", "structure_Å": "F -1.74 8.60 1.49; F 4.70 0.81 1.49; F 3.71 3.24 1.48; F 4.07 5.75 1.30; F -0.99 6.00 1.48; F 9.36 3.43 1.49; F 3.65 8.57 1.56; F 10.23 0.82 1.50; F 5.99 7.15 1.79"}}, {"copies": 10, "per_nm²": 8.7, "each_further_copy_eV": {"rev-vdW-DF2": -2.88, "r²SCAN+rVV10": -3.02, "optB88-vdW": -2.97, "RPBE": -2.49, "range": "0.53 eV, 19% of their mean size (0.14 eV without RPBE)", "signs": "agree"}, "mean_of_all_copies_eV": {"rev-vdW-DF2": -3.96, "r²SCAN+rVV10": -4.26, "optB88-vdW": -4.01, "RPBE": -3.65}, "in_rev-vdW-DF2": {"copies_by_their_bonds": {"F to 1 Si": 8, "F to 1 Ni and 1 Si": 2}, "bonds_to_the_slab_Å": {"F–Ni": "2.06 to 2.08", "F–Si": "1.61 to 1.71"}, "to_the_nearest_other_copy_Å": "2.39 to 2.72", "mean_bader_charge_e": -0.84, "work_function_eV": 6.3, "largest_move_of_a_slab_atom_Å": 0.46, "the_last_copy_is_bonded": "F to 1 Si", "the_last_copy's_wavenumbers_cm-1": "137 179 645", "structure_Å": "F -1.94 8.63 1.50; F 3.75 3.40 1.55; F 8.07 2.64 1.26; F 3.91 6.32 1.46; F -0.93 6.26 1.53; F 3.75 8.82 1.52; F 10.28 0.92 1.54; F -1.00 3.75 1.50; F 5.99 5.15 1.33; F 4.63 0.82 1.49"}}, {"copies": 12, "per_nm²": 10.4, "mean_of_all_copies_eV": {"rev-vdW-DF2": -3.88, "r²SCAN+rVV10": -4.17, "optB88-vdW": -3.94, "RPBE": -3.56}, "in_rev-vdW-DF2": {"copies_by_their_bonds": {"F to 1 Si": 10, "F to 1 Ni and 1 Si": 2}, "bonds_to_the_slab_Å": {"F–Ni": "2.04", "F–Si": "1.61 to 1.67"}, "to_the_nearest_other_copy_Å": "2.45 to 2.68", "mean_bader_charge_e": -0.83, "work_function_eV": 6.33, "largest_move_of_a_slab_atom_Å": 1.05, "the_last_copy_is_bonded": "F to 1 Si", "the_last_copy's_wavenumbers_cm-1": "142 188 648", "structure_Å": "F 4.69 6.08 1.50; F 3.54 3.74 1.63; F 3.73 8.58 1.50; F 5.76 2.40 1.92; F 0.19 0.07 1.15; F 3.58 1.08 1.58; F -2.06 3.75 1.63; F 5.79 0.07 1.15; F -1.87 8.58 1.50; F 9.18 1.09 1.58; F 0.16 2.40 1.92; F -0.91 6.08 1.50"}}, {"copies": 16, "per_nm²": 13.9, "mean_of_all_copies_eV": {"rev-vdW-DF2": -3.7, "r²SCAN+rVV10": -3.97, "optB88-vdW": -3.79, "RPBE": -3.38}, "in_rev-vdW-DF2": {"copies_by_their_bonds": {"F to 1 Si": 12, "F to 1 Ni and 1 Si": 3, "F to 2 Si": 1}, "bonds_to_the_slab_Å": {"F–Ni": "2.10 to 2.12", "F–Si": "1.59 to 1.89"}, "to_the_nearest_other_copy_Å": "2.34 to 2.54", "mean_bader_charge_e": -0.84, "work_function_eV": 6.53, "largest_move_of_a_slab_atom_Å": 1.63, "the_last_copy_is_bonded": "F to 2 Si", "the_last_copy's_wavenumbers_cm-1": "186 323 417", "structure_Å": "F 3.32 8.61 1.52; F 5.70 7.86 1.98; F -3.16 10.22 1.87; F -0.02 4.09 1.72; F 2.56 2.70 1.31; F 6.17 5.54 2.85; F -3.08 7.99 2.95; F 8.22 3.87 1.96; F 4.13 6.10 1.38; F 4.77 0.80 1.44; F -1.36 8.52 1.15; F 4.76 3.68 1.38; F -1.58 6.04 2.16; F 0.64 6.41 1.18; F 10.78 0.23 1.61; F 9.50 2.14 1.04"}}, {"copies": 17, "per_nm²": 14.7, "mean_of_all_copies_eV": {"rev-vdW-DF2": -3.58, "r²SCAN+rVV10": -3.85, "optB88-vdW": -3.66, "RPBE": -3.24}, "in_rev-vdW-DF2": {"copies_by_their_bonds": {"F to 1 Si": 10, "F to 1 Ni and 1 Si": 6, "F to 2 Ni": 1}, "bonds_to_the_slab_Å": {"F–Ni": "1.95 to 2.19", "F–Si": "1.58 to 1.70"}, "to_the_nearest_other_copy_Å": "2.42 to 2.59", "mean_bader_charge_e": -0.81, "work_function_eV": 6.55, "largest_move_of_a_slab_atom_Å": 1.44, "the_last_copy_is_bonded": "F to 1 Ni and 1 Si", "the_last_copy's_wavenumbers_cm-1": "201 319 539", "structure_Å": "F -0.09 7.59 2.26; F 3.55 9.04 1.67; F 9.40 1.35 1.47; F 2.11 6.70 1.08; F 3.94 4.25 1.68; F 1.98 2.85 1.40; F -2.20 6.45 1.51; F -2.03 3.82 1.49; F 0.36 0.29 1.18; F 4.25 6.66 2.40; F 6.26 7.98 1.80; F 6.12 5.54 1.23; F -0.02 5.31 1.16; F -2.06 9.14 1.59; F 3.94 1.40 2.15; F 6.16 2.59 1.96; F 0.31 10.52 1.26"}}], "denser_layers": "With 18 copies PET-MAD's relaxations left no such layer: one of the slab's atoms left its site (32 starts). DFT didn't try that count. So the last row is where the search ended, and a real layer may saturate before or after it.", "unevenness": "In rev-vdW-DF2 these counts lie above patches of a thinner and a denser layer: 9 (0.42 eV a cell), 10 (0.69 eV a cell). Either the copies gather into islands, or the denser layer rebuilds the face, or the cell or the search missed a lower arrangement.", "lower_structures": ["In rev-vdW-DF2, with 9 in the cell, a start in which one of the slab's atoms left its site ended 0.45 eV a cell lower, so that layer is at best metastable.", "In rev-vdW-DF2, with 10 in the cell, a start in which one of the slab's atoms left its site ended 0.86 eV a cell lower, so that layer is at best metastable.", "In rev-vdW-DF2, with 16 in the cell, a start in which one of the slab's atoms left its site ended 0.67 eV a cell lower, so that layer is at best metastable.", "In rev-vdW-DF2, with 17 in the cell, a start in which one of the slab's atoms left its site ended 3.69 eV a cell lower, so that layer is at best metastable."], "whether_the_methods_agree_on_further_copies": {"margin_eV": 0.05, "on_each_member's_sign": {"agree": 5, "disagree": 0}, "on_each_pair's_order": {"agree": 7, "disagree": 0, "too_close_to_tell": 3}}, "doubts": ["Some of these results are doubtful; see the notes after them."], "notes_on_the_results": {"doubts": ["With 12, 16, 17 in the cell, atoms of the slab move by up to 1.6 Å, which the listed structures don't show. So those energies include a lifting of atoms or a rebuilding of the face, which wasn't searched for itself. They can lie several eV a cell above the lowest, so no further copy's energy is listed between such a row and the next."]}, "run_times": ["a search for a fragment's layers with the learned potential PET-MAD (100 atoms): 3,122 s on 16 vCPUs (AMD EPYC).", "anneals by molecular dynamics, and relaxations with a learned potential, and not DFT, 8 runs (81 to 97 atoms): 105 to 149 s each on one shared H100.", "relaxations with a learned potential, and not DFT, 8 runs (81 to 97 atoms): 1 to 2 s each on one shared H100.", "rev-vdW-DF2 relaxation of a slab in our DFT code, 30 runs (80 to 97 atoms): 40 to 455 s each on 16 vCPUs (AMD EPYC, Intel Xeon).", "rev-vdW-DF2 single point on a slab in our DFT code, with a search for lower electronic states, 10 runs (80 to 97 atoms): 25 to 569 s each on 16 vCPUs (AMD EPYC, Intel Xeon).", "r²SCAN+rVV10 single point on a slab in our DFT code, with a search for lower electronic states, 9 runs (80 to 97 atoms): 110 to 299 s each on 16 vCPUs (AMD EPYC, Intel Xeon).", "optB88-vdW single point on a slab in our DFT code, with a search for lower electronic states, 9 runs (80 to 97 atoms): 35 to 132 s each on 16 vCPUs (AMD EPYC, Intel Xeon).", "RPBE single point on a slab in our DFT code, with a search for lower electronic states, 9 runs (80 to 97 atoms): 28 to 112 s each on 16 vCPUs (AMD EPYC, Intel Xeon).", "rev-vdW-DF2 force constants of an adsorbate by finite differences in our DFT code, 8 runs (81 to 97 atoms): 71 to 308 s each on 16 vCPUs (AMD EPYC, Intel Xeon)."]}